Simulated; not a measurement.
{"material": "amorphous Al₅₈Hf₂₇Si₁₅ oxynitride with 50% N", "nominal_atomic_percent": {"Al": 24.49, "Hf": 11.4, "N": 28.89, "O": 28.89, "Si": 6.33}, "how_its_cells_were_made": "The learned potential PET-MAD-S 1.6 cooled 6 melts of about 98 atoms (starting temperature 4100 to 4400 K) at 89 to 97 K/ps, with its pressure corrected to DFT's, to 45% of their starting temperature, and then to 300 K in a few ps. VASP, in r²SCAN+rVV10 without spin, then relaxed each glass's atoms and volume at 0 K. Springs kept the hot anions from pairing. So fast a quench leaves more disorder than a real glass has, and the composition may really crystallise or unmix.", "cell": "Number 5 of 6. One cell's values scatter about the glass's.", "atoms_in_the_cell": {"Al": 24, "Hf": 11, "N": 28, "O": 28, "Si": 6}, "structure": {"method": "A learned potential's quench, last relaxed in r²SCAN+rVV10 by our DFT code.", "cubic_cell_side_angstrom": 10.499, "positions_angstrom": {"Al": [[7.09, 5.5, 1.18], [9.64, 10.06, 4.37], [8.12, 1.73, 2.61], [9.74, 8.45, 9.97], [0.97, 3.21, 9.21], [7.83, 0.25, 10.39], [7.22, 1.89, 7.85], [10.11, 5.54, 0.47], [3.76, 1.72, 8.72], [3.43, 10.45, 0.78], [6.44, 10.33, 4.54], [7.72, 7.88, 3.97], [0.69, 0.24, 2.32], [3.32, 4.42, 9.86], [5.53, 2.57, 0.73], [7.24, 5.63, 6.47], [0.86, 3.02, 1.3], [9.37, 4.18, 7.91], [6.67, 2.81, 4.78], [2.28, 9.63, 4.86], [4.25, 5.39, 1.6], [0.48, 0.47, 10.07], [0.1, 7.62, 2.78], [10.02, 6.45, 5.88]], "Hf": [[1.09, 0.88, 7.22], [2.15, 7.63, 0.46], [4.61, 4.97, 4.29], [8.41, 5.1, 4.08], [2.13, 3.85, 6.45], [8.49, 8.73, 7.02], [1.48, 5.2, 3.52], [3.37, 2.22, 3.04], [5.88, 8.31, 1.47], [9.72, 2.64, 5.47], [5.66, 9.98, 8.81]], "N": [[6.5, 4.71, 5.04], [10.18, 2.32, 0.04], [1.52, 7.48, 8.78], [1.57, 10.13, 0.83], [10.37, 0.76, 5.6], [1.95, 7.1, 2.61], [0.29, 2.9, 7.36], [8.13, 3.14, 8.8], [8.51, 7.75, 8.84], [10.43, 7.33, 0.83], [3.09, 1.91, 6.94], [4.68, 2.74, 4.74], [8.97, 4.82, 6.23], [4.34, 1.41, 1.55], [6.33, 9.79, 0.19], [2.47, 4.58, 8.3], [3.34, 6.02, 0.18], [10.33, 8.16, 6.45], [3.32, 4.23, 2.72], [10.25, 6.21, 4.05], [7.86, 7.19, 5.67], [0.0, 5.01, 9.22], [7.46, 1.96, 0.79], [8.5, 3.17, 3.69], [0.22, 9.89, 8.52], [6.49, 6.84, 0.15], [3.85, 8.72, 1.47], [4.77, 6.6, 2.9]], "O": [[6.05, 8.18, 8.12], [0.91, 9.59, 3.7], [5.52, 1.46, 8.15], [7.67, 0.23, 8.5], [6.77, 5.71, 8.12], [2.94, 5.32, 5.22], [0.91, 5.7, 6.74], [5.23, 0.21, 5.76], [9.38, 10.06, 0.22], [9.48, 0.62, 2.84], [2.96, 0.75, 4.58], [8.0, 9.89, 5.27], [1.8, 1.56, 9.14], [0.37, 4.61, 1.86], [5.77, 4.29, 1.4], [4.48, 3.06, 9.8], [2.08, 9.51, 6.64], [7.62, 2.19, 6.16], [1.39, 1.88, 2.52], [6.43, 8.96, 3.38], [3.84, 0.04, 9.5], [3.5, 8.55, 4.34], [7.59, 6.4, 2.7], [0.95, 3.57, 4.73], [8.53, 4.57, 0.64], [2.04, 3.52, 0.16], [6.74, 1.3, 3.64], [9.2, 8.58, 3.36]], "Si": [[8.58, 2.99, 10.4], [3.5, 7.77, 2.95], [1.28, 5.84, 8.34], [0.99, 8.63, 7.62], [4.11, 1.4, 5.65], [6.94, 7.07, 9.02]]}}, "density": {"method": "The volume that VASP's r²SCAN+rVV10 gave after the learned potential's quench.", "known_error": "It was 4% from the measured density (root mean square) in 45 oxide glasses and dense films.", "g_per_cm3": 5.19}, "thermal_conductivity": {"method": "Calculated by the harmonic theory of Allen and Feldman, in r²SCAN+rVV10 without spin, by our plane-wave PAW DFT code. That relaxed the cell's atoms again at its volume, to 0.003 eV/Å, and found its force constants by perturbation theory, at 500 eV and Γ. They were interpolated to 4×4×4 wavevectors, with the long-ranged forces of the Born charges. A mode's diffusivity sums its couplings to the others by the heat flux, and we gave that sum's delta function a Gaussian's standard deviation of 1.5 meV, which is four spacings of the lower half of the modes. The modes have Bose–Einstein statistics, and the structure is frozen at every temperature. Anharmonicity, the long free paths of sound waves, any electrons' heat and a film's interfaces are left out.", "known_error": "It usually reads low, and it failed its check on films. For about 55 bulk oxide glasses at room temperature, it gave a median 0.8 of the measured value, and 0.65 to 1.1 for eight in ten. About a quarter of those were measured as diffusivities, which we multiplied by our own heat capacities. For 19 oxide and nitride films the median was 0.8 too, but that range was 0.5 to 1.6, and it predicted the changes between one laboratory's films no better than assuming none. In–Zn and In–Ga–Zn oxides read 0.45 to 0.75, and no oxide of Hf or Zr could be checked. Other temperatures are nearly unchecked, and the cold values can be much lower still, as Si₃N₄'s was at 100 K.", "at_300_k_w_per_m_k": 0.826, "along_x_y_and_z_at_300_k_w_per_m_k": [0.774, 0.882, 0.823], "by_temperature_w_per_m_k": {"100 K": 0.307, "150 K": 0.483, "200 K": 0.629, "250 K": 0.742, "300 K": 0.826, "400 K": 0.939, "500 K": 1.0, "600 K": 1.05}}, "dielectric_response": {"method": "Perturbation theory in r²SCAN+rVV10 by our DFT code, on a shifted 2×2×2 mesh, with the ions' part from the harmonic modes at Γ. One soft mode can dominate that part in a cell.", "known_error": "These weren't themselves checked against measurements. In 356 oxide cells both constants were a median 2% above those of a method in VASP, whose static constant erred by about 25% against measured oxides. That one was 1.6 to 1.8 times too high for five of nine films with much La or Zr, and only 0.4 to 0.6 of the four highest measured constants, those of Nb₂O₅, SrTa₂O₆, LaLuO₃ and a bismuth borate.", "electronic_dielectric_constant": 4.06, "static_dielectric_constant": 13.8, "mean_born_charges_e": {"Al": 2.81, "Hf": 4.3, "N": -2.61, "O": -2.14, "Si": 3.09}}, "run_times": ["r²SCAN+rVV10 relaxation, perturbation theory with a field and Allen–Feldman sums in our DFT code (97 atoms): 482 s on 16 vCPUs (AMD EPYC)."]}